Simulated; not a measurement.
{"formula": "C20H22Mo2N2O8", "space_group": "P-1", "property": "refractive index and optical absorption", "method": {"name": "r²SCAN+rVV10 by independent particles, moved to HSE06's gap, without excitons, local fields, phonons or spin–orbit coupling", "program": "dft", "known_error": "In our tests on 54 crystals with direct gaps over 1.2 eV, it missed the refractive index measured below the gap by 3% on average, while Abbe numbers were about a quarter too high, and absorption near the edge was often only half the measured."}, "notes": ["Local fields would lower the index and the absorption most for light polarised perpendicular to its chains.", "The onsets share the error of HSE06's gap. In our tests on 150 semiconductors to which it gave 1 to 4 eV, HSE06 missed the measured gap by 0.3 eV on average, and was up to about 1 eV too narrow in ionic ones.", "Coordinates of k are in the reciprocal axes of the conventional cell."], "caution": "The crystal's structure or ground state is in some doubt; see the notes after the results.", "structure": {"cell": {"a": 7.475, "b": 8.306, "c": 9.578, "alpha": 99.14, "beta": 112.93, "gamma": 102.27}, "sites": [["N", "2i", 0.2499, 0.1902, 0.29], ["H", "2i", -0.0142, 0.118, 0.0838], ["H", "2i", 0.0445, 0.5047, 0.8284], ["H", "2i", 0.0824, 0.4577, 0.356], ["H", "2i", 0.1355, 0.2797, 0.9417], ["H", "2i", 0.2218, 0.5819, 0.273], ["H", "2i", 0.2991, 0.8633, 0.176], ["H", "2i", 0.2996, 0.5367, 0.6328], ["H", "2i", 0.3204, 0.4065, 0.8388], ["H", "2i", 0.3817, 0.7849, 0.035], ["H", "2i", 0.4028, 1.0032, 0.0837], ["H", "2i", 0.4745, 0.7239, 0.5146], ["Mo", "2i", 0.0605, 0.0714, 0.4388], ["C", "2i", 0.0579, 0.7108, 0.3671], ["C", "2i", 0.083, 0.552, 0.2891], ["C", "2i", 0.1454, 0.1935, 0.1412], ["C", "2i", 0.23, 0.287, 0.063], ["C", "2i", 0.3789, 0.0733, 0.7404], ["C", "2i", 0.4124, 0.8931, 0.1315], ["C", "2i", 0.4339, 0.3902, 0.1438], ["C", "2i", 0.446, 0.2842, 0.3661], ["C", "2i", 0.4646, 0.499, 0.9235], ["C", "2i", 0.4578, 0.6134, 0.7004], ["O", "2i", 0.0191, 0.2967, 0.5353], ["O", "2i", 0.1069, 0.8488, 0.3311], ["O", "2i", 0.2255, 0.9833, 0.7508], ["O", "2i", 0.3566, 0.1355, 0.6235]], "relaxed_in": "r²SCAN+rVV10", "starting_structure": "a measured one from the Crystallography Open Database"}, "values": {"refractive_index_at_long_wavelengths": 2.08, "electronic_permittivity": 4.32, "refractive_index_at_589_nm": 2.01, "refractive_index_at_589_nm_by_polarisation": {"at 37° from b": 1.76, "at 52° from a": 1.92, "at 32° from c": 2.31}, "birefringence_at_long_wavelengths": 0.797, "birefringence_at_589_nm": 0.559, "abbe_number": null, "onset_of_direct_absorption_at_1_per_μm_eV": 1.24, "onset_above_band_gap_eV": 0.01, "onset_of_direct_absorption_at_10_per_μm_eV": 1.49, "direct_absorption_at_589_nm_per_μm": 0, "efficiency_of_an_ideal_solar_cell_0.5_μm_thick_by_direct_absorption_percent": 14.5}, "ground_state": {"method": "r²SCAN+rVV10", "program": "dft", "energy_above_hull_meV_per_atom": 191, "magnetic_order": "none"}, "notes_on_the_results": {"notes": ["Every transition is moved up by 0.55 eV, which makes the least direct gap 1.24 eV, as in HSE06. That is also its band gap, to within 0.02 eV.", "The transition across r²SCAN+rVV10's least direct gap, at a point near k = (0.29, 0.16, −0.05), is weak: its Kane energy 2|p|²/m is 0.01 eV, as a mean over polarisations. The first transition at that point whose mean Kane energy is 1 eV or more lies 2.38 eV higher.", "Some polarisation reaches 1 per μm at 1.24 eV, and each has done so by 1.45 eV. But they don't all reach it at once until 2.79 eV.", "Up to 8 eV, the mean ε₂, smoothed, has 7 peaks, of which the lowest in energy and the most prominent are 3.6 at 1.5 eV, 3.0 at 2.7 eV, 8.3 at 3.7 eV and 5.4 at 5.4 eV.", "The mean index rises by 0.6535 from 656 to 486 nm, for an Abbe number of 1.6, which doesn't count, since the crystal absorbs at or near those wavelengths.", "Sunlight (AM1.5G) offers 38.8 mA/cm² above the band gap of 1.22 eV, of which a film 500 nm thick on a mirror, with no reflection at its front, absorbs 17.3. With only the radiative loss of a perfect absorber with that gap, a film's efficiency would be 14.5%.", "The remaining notes are on the crystal's structure and ground state.", "At its size, the gap in r²SCAN+rVV10 is typically 20 to 40% too narrow, by our tests, and can be under half the real one."]}, "run_times": {"this_property": ["HSE06 single point with band energies (54 atoms, 24 k-points, bands at 8 k-points): 51 s on 32 vCPUs (AMD EPYC).", "r²SCAN+rVV10 single point with independent-particle optics, 2 runs (54 atoms, 72 k-points): 40 s (1 k-point for the optics, 75 empty bands) and 32 min (137 empty bands) on 16 vCPUs (AMD EPYC).", "Together these used 9.2 vCPU-hours."]}}